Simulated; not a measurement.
{"formula": "YbMgCd2", "space_group": "Fm-3m", "property": "optical response and colour of a metal", "method": {"name": "r²SCAN", "program": "dft", "known_error": "In our tests on 21 metals, its reflectance near 633 nm missed the measured one by 4 percentage points in the median, but by 19 to 28 in copper, TiN and AuAl₂, and in an earlier test by 38 in VN."}, "notes": ["The spectrum is that of independent particles, without local fields or spin–orbit coupling. The free electrons' damping isn't calculated, but taken as 0.1 eV. The transitions between bands are smeared by 0.1 eV, and their lifetimes, which would smooth peaks and dips, are left out.", "A reflectance is a flat surface's at normal incidence, and the colour is that of its mirror reflection in daylight. They and ε are means over polarisations. The film is free-standing and has that mean ε, and the sunlight is AM1.5G. The sphere is far smaller than the wavelength, and a value for a range is a mean over photon energy. The dip is the lowest clear local minimum from 390 to 750 nm, and its place is only rough.", "Correlation, which makes the electrons of a narrow f band heavier, is left out, so the real plasma energies are probably lower. r²SCAN misplaces the f levels of Yb, so the transitions from or to them are unreliable.", "The lowest plasmon is taken as the first energy at which ε₁ rises through zero with an ε₂ under 2, or under 5 if that zero is sharp. The strongest peak of energy loss can lie far higher. Over 8 eV ε₁ often grazes zero, so the plasmon can be many eV wide, and another zero could have counted. Its energy hasn't been tested against measurement.", "The remaining notes are on the crystal's structure and ground state.", "r²SCAN binds trivalent Yb too weakly, by about 0.6 eV for each Yb atom beyond its usual error, and divalent YbCl₂ by 0.4, in our tests against measurement. It also puts Yb's filled 4f levels too high, which narrows the gap of a compound of divalent Yb or closes it."], "caution": "The crystal's structure or ground state is in some doubt; see the notes after the results.", "structure": {"cell": {"a": 7.181}, "sites": [["Yb", "4a", 0, 0, 0], ["Mg", "4b", 0.5, 0.5, 0.5], ["Cd", "8c", 0.25, 0.25, 0.25]], "relaxed_in": "r²SCAN", "starting_structure": "a calculated one from the Alexandria database"}, "values": {"unscreened_plasma_energy_of_free_electrons_eV": 4.53, "lowest_plasmon_eV": 10.23, "interband_onset_eV": null, "reflectance_percent": {"450 nm": 60, "550 nm": 60, "633 nm": 56, "650 nm": 56}, "permittivity_at_633_nm": {"ε1": -4.2, "ε2": 16}, "dip_in_reflectance": {"wavelength_nm": 480, "reflectance_percent": 55}, "interband_ε2": {"0.5 eV": 152, "0.75 eV": 63, "1 eV": 41, "1.25 eV": 26, "1.5 eV": 16, "2 eV": 16, "3 eV": 11, "5 eV": 3.5}, "plasmonic_quality_−ε1/ε2_at_633_nm": 0.27, "colour_CIELAB": {"L*": 81, "a*": -1, "b*": -1, "C*": 1}, "sunlight_absorbed_by_an_opaque_piece_percent": 32, "daylight_through_a_10_nm_film_percent": 27, "absorption_of_a_small_sphere_in_water_um2_per_um3": {"400 to 700 nm": 19, "700 to 1350 nm": 4.8}, "mean_interband_ε2_from_800_to_2500_nm": 51}, "ground_state": {"method": "r²SCAN", "program": "dft", "energy_above_hull_meV_per_atom": 0, "magnetic_order": "none"}, "notes_on_the_results": {"notes": ["With the transitions between bands, the lowest plasmon lies at 10.23 eV, where the mean ε₁ rises through zero and ε₂, with the free electrons' part, is 0.64.", "Up to 8 eV, the mean ε₂ of the transitions between bands has local peaks of 154 at 0.5 eV and 17 at 2.1 eV. It is already over 1 at 0.3 eV, the lowest energy that is looked at, so no onset is given. A clear window, in which it stays under 1 just above the plasmon, is looked for only where the plasmon lies under 5 eV.", "The absorption of a small sphere of it in water has no strong, clear peak between 0.5 and 5 eV, but rises to 144 μm² per μm³ by 5 eV. The sphere's plasmon needs ε₁ near −3.5 and a small ε₂.", "The remaining notes are on the crystal's structure and ground state.", "Spin–orbit coupling takes the ground state's density of states at the Fermi level from 0.76 to 1.59 per eV per atom. So large a change may come from a sharp peak, and is then unreliable."]}, "run_times": {"this_property": ["r²SCAN single point with independent-particle optics (4 atoms, 9×9×9 k-mesh, 70 bands, k·p interpolation between the k-points): 23 s on 4 vCPUs (AMD EPYC)."]}}